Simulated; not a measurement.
{"formula": "Ni3AuZn2", "space_group": "P4/mmm", "property": "optical response and colour of a metal", "method": {"name": "r²SCAN", "program": "dft", "known_error": "In our tests on 21 metals, its reflectance near 633 nm missed the measured one by 4 percentage points in the median, but by 19 to 28 in copper, TiN and AuAl₂, and in an earlier test by 38 in VN."}, "notes": ["The spectrum is that of independent particles, without local fields or spin–orbit coupling. The free electrons' damping isn't calculated, but taken as 0.1 eV. The transitions between bands are smeared by 0.1 eV, and their lifetimes, which would smooth peaks and dips, are left out.", "A reflectance is a flat surface's at normal incidence, and the colour is that of its mirror reflection in daylight. They and ε are means over polarisations. The film is free-standing and has that mean ε, and the sunlight is AM1.5G. The sphere is far smaller than the wavelength, and a value for a range is a mean over photon energy.", "The lowest plasmon is taken as the first energy at which ε₁ rises through zero with an ε₂ under 2, or under 5 if that zero is sharp. The strongest peak of energy loss can lie far higher. Over 8 eV ε₁ often grazes zero, so the plasmon can be many eV wide, and another zero could have counted. Its energy hasn't been tested against measurement."], "structure": {"cell": {"a": 2.831, "c": 9.238}, "sites": [["Ni", "1a", 0, 0, 0], ["Ni", "2g", 0, 0, 0.3088], ["Au", "1d", 0.5, 0.5, 0.5], ["Zn", "2h", 0.5, 0.5, 0.1577]], "relaxed_in": "r²SCAN", "starting_structure": "a calculated one from the Alexandria database"}, "values": {"unscreened_plasma_energy_of_free_electrons_eV": 5.41, "least_unscreened_plasma_energy_over_polarisations_eV": 5.27, "polarisation_of_plasmon_and_onset": "none, as they are those of the mean ε", "lowest_plasmon_eV": 11.97, "interband_onset_eV": null, "reflectance_percent": {"450 nm": 46, "550 nm": 56, "633 nm": 62, "650 nm": 63}, "permittivity_at_633_nm": {"ε1": -8.2, "ε2": 14}, "interband_ε2": {"0.5 eV": 60, "0.75 eV": 55, "1 eV": 40, "1.25 eV": 27, "1.5 eV": 20, "2 eV": 13, "3 eV": 7.7, "5 eV": 6.3}, "plasmonic_quality_−ε1/ε2_at_633_nm": 0.59, "colour_CIELAB": {"L*": 80, "a*": 1, "b*": 10, "C*": 10}, "sunlight_absorbed_by_an_opaque_piece_percent": 36, "daylight_through_a_10_nm_film_percent": 34, "width_of_hyperbolic_range_eV": 0.0, "absorption_of_a_small_sphere_in_water_um2_per_um3": {"400 to 700 nm": 24, "700 to 1350 nm": 4.8}, "mean_interband_ε2_from_800_to_2500_nm": 40}, "ground_state": {"method": "r²SCAN", "program": "dft", "energy_above_hull_meV_per_atom": 49, "magnetic_order": "none"}, "notes_on_the_results": {"notes": ["The free electrons' plasma energy is 5.41 eV (5.3 across c and 5.7 along c). The mean ε₁ first rises through zero at 3.03 eV, but with an ε₂ of 7.8 that is too damped to count as a plasmon. The lowest zero that is sharp, or has little loss, is the plasmon at 11.97 eV.", "Up to 8 eV, the mean ε₂ of the transitions between bands has local peaks of 60 at 0.6 eV and 12 at 4.0 eV. It is already over 1 at 0.3 eV, the lowest energy that is looked at, so no onset is given. A clear window, in which it stays under 1 just above the plasmon, is looked for only where the plasmon lies under 5 eV.", "At 633 nm, depending on the polarisation, it reflects 64% across c and 59% along c, a contrast of 5 points.", "Between 0.5 and 5 eV, a small sphere of it in water absorbs with its most prominent peak at 2.96 eV, where its cross-section for each volume is 35 μm² per μm³ and ε is −1.6 + 7.7i for the polarisation that absorbs most. By 5 eV that cross-section has risen further, to 72. The sphere's plasmon needs ε₁ near −3.5 and a small ε₂.", "From 3.48 eV to 4.07 eV, ε₁ is negative for one polarisation and positive for another, and that is the widest of several such stretches. But to count as hyperbolic it has to be larger in size than ε₂ in both, and no such range is 0.05 eV wide. Within that stretch it comes nearest at 3.80 eV, where ε is 3.0 + 10i across c and −2.6 + 10i along c."]}, "run_times": {"this_property": ["r²SCAN single point with independent-particle optics (6 atoms, 768 k-points, 192-point k-mesh for the optics, 90 bands, k·p interpolation between the k-points): 51 s on 4 vCPUs (AMD EPYC)."]}}